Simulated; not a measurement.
{"formula": "Au5GaSn4", "space_group": "P1", "property": "orbital make-up of the electronic states", "method": {"name": "r²SCAN, with Löwdin's projections of the states", "program": "our DFT code", "known_error": "In our tests on 61 crystals, our DFT code and VASP agreed within 0.05 eV on a centre and 1 point on a share nine times in ten, but another choice of orbitals often changes a share by 10 to 60% of itself, and typically moves a centre by 0.1 eV, or by 0.3 for an early metal's d and 0.7 for a metal's p."}, "notes": ["Our DFT code projects the states on free atoms' orbitals, made orthogonal by Löwdin's method, and our own script averages over energy, so counts and shares are approximate.", "A shell's centre is the mean energy of the middle 80% of its filled states, over all its element's atoms, and its marks are the means around their 10% and 90% points. Its count includes its share of the bonds, so a formally empty shell has one too.", "Energies are from the Fermi level, and states are counted down to −12 eV, or −17 for Ga 4s, Ga 4p, Sn 5s and Sn 5p. A shell may have gaps between its marks, so its centre is a mean and needn't be a level. Weight in a distant band can pull a mark far out, and the centre too.", "Densities of states are of both spins, and are converged to about 5%, except beside narrow peaks and in dips. Those at the Fermi level are averaged over about 0.1 eV, so beside a steep edge they take in its tail.", "The rest of the states lies in shells that aren't named, such as most elements' outer s, or in no orbital, as between the atoms. Most metals' empty p shells aren't projected on, so their neighbours' counts and shares take in part of that weight.", "These states are calculated without spin–orbit coupling, which would split Au 5d and Sn 5p."], "caution": "The crystal's structure or ground state is in some doubt; see the notes after the results.", "structure": {"cell": {"a": 5.505, "b": 6.505, "c": 6.609, "alpha": 85.8, "beta": 67.31, "gamma": 77.56}, "sites": [["Au", "1a", 0, 0, 0], ["Au", "1a", 0.0744, 0.4227, 0.1937], ["Au", "1a", 0.2515, 0.7866, 0.3338], ["Au", "1a", 0.6922, 0.1752, 0.4781], ["Au", "1a", 0.7796, 0.5629, 0.6693], ["Ga", "1a", 0.7236, 0.7912, 0.3368], ["Sn", "1a", 0.1623, 0.1587, 0.5668], ["Sn", "1a", 0.2256, 0.6041, 0.7669], ["Sn", "1a", 0.5522, 0.9645, 0.8916], ["Sn", "1a", 0.6151, 0.4067, 0.102]], "relaxed_in": "r²SCAN", "starting_structure": "a calculated one from the Alexandria database"}, "values": {"filled_shells": {"Au 5d": {"electrons_per_atom": 9.6, "centre_eV": -5.01, "lower_mark_eV": -6.3, "upper_mark_eV": -3.5}, "Ga 4s": {"electrons_per_atom": 1.4, "centre_eV": -6.29, "lower_mark_eV": -9.5, "upper_mark_eV": -1.2}, "Ga 4p": {"electrons_per_atom": 2.2, "centre_eV": -4.21, "lower_mark_eV": -8.4, "upper_mark_eV": -0.6}, "Sn 5s": {"electrons_per_atom": 1.7, "centre_eV": -6.96, "lower_mark_eV": -9.9, "upper_mark_eV": -1.7}, "Sn 5p": {"electrons_per_atom": 2.5, "centre_eV": -3.64, "lower_mark_eV": -7.6, "upper_mark_eV": -0.5}}, "states_at_the_fermi_level_per_eV_per_atom": 0.37, "mean_states_per_eV_per_atom_in_ranges_from_the_fermi_level": {"−1.5 to 0 eV": 0.37, "−0.3 to 0 eV": 0.36, "0 to 0.3 eV": 0.36, "0 to 1.5 eV": 0.36}, "shares_at_the_fermi_level_percent": {"Sn 5p": 51, "Au 5d": 12, "Ga 4p": 11, "Sn 5s": 9, "Ga 4s": 2, "the rest": 15}, "states_at_the_fermi_level_per_eV_per_atom_of_its_element": {"Au 5d": 0.089, "Ga 4s": 0.086, "Ga 4p": 0.39, "Sn 5s": 0.08, "Sn 5p": 0.47}}, "ground_state": {"method": "r²SCAN", "program": "our DFT code", "energy_above_hull_meV_per_atom": 60, "magnetic_order": "none"}, "notes_on_the_results": {"notes": ["Within 1.5 eV of the Fermi level the density of states, per eV and atom and averaged over about 0.1 eV, is highest (0.39) at −0.40 eV. Within 1.5 eV of the Fermi level it is lowest (0.34) at the lower end of that range.", "The remaining notes are on the crystal's structure and ground state.", "Started from a learned potential's guess instead, DFT relaxes the crystal into another form, with space group P1 and 21.48 Å³ per atom, which is 10 meV per atom lower, and which the energy above the hull doesn't count."]}, "run_times": {"this_property": ["Our DFT code, r²SCAN single point with density of states (10 atoms, 252 k-points, 1,573-point k-mesh for the density of states): 1.8 min on 16 vCPUs (AMD EPYC)."]}}